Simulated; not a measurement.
{"formula": "K2CuP3S9", "space_group": "P2_1/c", "property": "band gap under pressure", "method": {"name": "r²SCAN+rVV10, from cells of slightly less and more volume with the shape and atoms relaxed, at 0 K", "program": "dft", "known_error": "In our tests of r²SCAN on nine mostly stiff crystals without moments, the gap's dE/d ln V was on average 1.0 eV from the measured one and its dE/dP 7 meV per GPa, though a soft crystal's error per GPa can be many times that."}, "notes": ["The remaining notes are on the crystal's structure and ground state.", "r²SCAN+rVV10 puts Cu's and Ag's filled d levels too high, so such a compound's gap is typically 0.6 to 1.1 eV too narrow, and can close."], "structure": {"cell": {"a": 6.804, "b": 23.355, "c": 10.649, "beta": 118.96}, "sites": [["K", "4e", -0.0048, 0.0459, 0.2375], ["K", "4e", 0.3064, 0.6946, 0.1284], ["Cu", "4e", 0.2449, 0.607, 0.8121], ["P", "4e", 0.0888, 0.2232, 0.7819], ["P", "4e", 0.2176, 0.0974, 0.6577], ["P", "4e", 0.2448, 0.0999, 0.9938], ["S", "4e", 0.0706, 0.5739, 0.5824], ["S", "4e", 0.0996, 0.57, 0.9486], ["S", "4e", 0.1663, 0.1951, 0.3037], ["S", "4e", 0.2375, 0.7045, 0.8079], ["S", "4e", 0.2412, 0.1884, 0.6641], ["S", "4e", 0.2831, 0.19, 0.9926], ["S", "4e", 0.3938, 0.0666, 0.8723], ["S", "4e", 0.4016, 0.0715, 0.5687], ["S", "4e", 0.4593, 0.0777, 0.193]], "relaxed_in": "r²SCAN+rVV10", "starting_structure": "a calculated one from the Materials Project"}, "values": {"gap_slope_with_pressure_meV_per_GPa": -84.6, "gap_slope_with_log_volume_eV": 1.49, "least_direct_gap_slope_with_log_volume_eV": 1.48, "hydrostatic_bulk_modulus_GPa": 17.7}, "ground_state": {"method": "r²SCAN+rVV10", "program": "dft", "energy_above_hull_meV_per_atom": 0, "band_gap_eV": 2.03, "magnetic_order": "none"}, "notes_on_the_results": {"notes": ["With 2% less and more volume (steps of 0.02 in ln V), and the shape and atoms relaxed, the pressure changes by +0.38 and −0.32 GPa, which is a bulk modulus of 17.7 GPa. Each 1% of volume changes a by 0.17%, b by 0.50% and c by 0.30%, and the angles too.", "The r²SCAN+rVV10 gap changes by −29 meV when squeezed and by +30 meV when stretched, so dE/d ln V is 1.49 eV and dE/dP is −84.6 meV per GPa.", "The least direct gap changes by −29 meV when squeezed and by +30 meV when stretched, so its dE/d ln V is 1.48 eV and its dE/dP is −83.6 meV per GPa."]}, "run_times": {"this_property": ["r²SCAN+rVV10 relaxation in a fixed cell, 9 runs (60 atoms, 30 k-points): from 51 s (6 steps) to 4.4 min (9 steps) on 16 vCPUs, summing to 21 min.", "r²SCAN+rVV10 single point with band energies, 3 runs (60 atoms, 10 k-points): from 41 s (bands at 33 k-points) to 90 s (bands at 45 k-points) on 16 vCPUs (Intel Xeon), summing to 3.0 min.", "Together these used 6.5 vCPU-hours."]}}